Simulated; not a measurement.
{"formula": "InP4N7", "space_group": "Pmn2_1", "property": "Seebeck coefficient against doping and temperature", "of": {"carriers": "holes"}, "method": {"name": "Boltzmann equation at a constant relaxation time, on r²SCAN's bands with spin–orbit coupling", "program": "The DFT code and BoltzTraP2 26.3.1", "known_error": "In our only tests with gaps over 1 eV in r²SCAN, on three oxides and TiCoSb, whose gaps reach 2.2 eV, it fell short of all 14 measured coefficients, typically by a third. Our checks add no k-points between the lines that a note describes, so a value can occasionally be off by several times what they show, above all where many bands cross near an edge, as in a supercell."}, "notes": ["Each mass is that of one parabolic band with as many holes and the same conductivity or Seebeck coefficient.", "The values without an axis are for grains of all orientations side by side.", "While one sign of carrier conducts, the coefficient depends on how the relaxation time changes with energy, and not on its length. The second set of values has scattering in proportion to the density of states, which in doped crystals missed measurements by more, nearly always falling short, and sometimes had the wrong sign.", "Doping only moves the Fermi level in the static crystal's bands, which is crude at 10²¹ per cm³. Phonon drag and polarons are left out, and whether the crystal can be so doped or so heated isn't calculated.", "The remaining notes are on the crystal's structure and ground state.", "The gap in r²SCAN is typically 20 to 30% too narrow, by our tests."], "caution": "Some of these results are doubtful; see the notes after them.", "values": {"net_doping_per_cm3": [1e+18, 1e+19, 1e+20, 1e+21], "seebeck_coefficient_microvolt_per_K": {"300 K": [657, 459, 263, 94], "600 K": [736, 538, 341, 153], "900 K": [775, 576, 378, 183]}, "seebeck_coefficient_with_scattering_by_density_of_states_microvolt_per_K": {"300 K": [624, 425, 229, 52], "600 K": [703, 504, 308, 129], "900 K": [755, 557, 360, 174]}, "seebeck_coefficient_by_axis_microvolt_per_K": {"a": {"300 K": [640, 442, 244, 55], "600 K": [694, 496, 297, 98], "900 K": [725, 526, 328, 128]}, "b": {"300 K": [662, 464, 270, 115], "600 K": [756, 558, 361, 174], "900 K": [793, 594, 396, 199]}, "c": {"300 K": [700, 502, 305, 133], "600 K": [782, 583, 385, 190], "900 K": [809, 610, 412, 211]}}, "conductivity_over_relaxation_time_1e18_per_ohm_m_s": {"300 K": [0.015, 0.15, 1.5, 13], "600 K": [0.013, 0.13, 1.3, 11], "900 K": [0.011, 0.11, 1.1, 10]}, "conductivity_over_relaxation_time_by_axis_1e18_per_ohm_m_s": {"a": {"300 K": [0.024, 0.24, 2.4, 17], "600 K": [0.016, 0.16, 1.5, 11], "900 K": [0.011, 0.11, 1.1, 8.4]}, "b": {"300 K": [0.014, 0.14, 1.3, 13], "600 K": [0.013, 0.13, 1.3, 12], "900 K": [0.012, 0.12, 1.2, 12]}, "c": {"300 K": [0.0078, 0.078, 0.81, 9.7], "600 K": [0.0094, 0.094, 0.95, 10], "900 K": [0.0098, 0.098, 0.98, 10]}}, "fermi_level_below_the_valence_band_top_eV": {"300 K": [-0.14, -0.08, -0.02, 0.08], "600 K": [-0.33, -0.21, -0.09, 0.06], "900 K": [-0.54, -0.36, -0.18, 0.02]}, "conductivity_mass_in_electron_masses": {"300 K": [1.8, 1.9, 1.9, 2.2], "600 K": [2.2, 2.2, 2.2, 2.5], "900 K": [2.6, 2.6, 2.6, 2.8]}, "seebeck_mass_in_electron_masses": {"300 K": [3.6, 3.5, 3.5, 3.3], "600 K": [3.3, 3.3, 3.3, 3.1], "900 K": [2.9, 2.9, 2.9, 2.8]}, "highest_power_factor_over_relaxation_time_1e10_W_per_m_K2_s": {"300 K": 13, "600 K": 27, "900 K": 34}, "doping_at_that_power_factor_per_cm3": {"300 K": 4e+20, "600 K": 8e+20, "900 K": 1e+21}, "seebeck_coefficient_at_that_power_factor_microvolt_per_K": {"300 K": 156, "600 K": 170, "900 K": 183}, "gap_of_these_bands_eV": 3.22}, "structure": {"cell": {"a": 12.233, "b": 4.982, "c": 4.672}, "sites": [["In", "2a", 0, 0.1729, 0], ["P", "4b", 0.119, 0.673, 0.4816], ["P", "4b", 0.2477, 0.8212, 0.9547], ["N", "2a", 0, 0.7485, 0.3692], ["N", "4b", 0.1345, 0.7532, 0.8101], ["N", "4b", 0.1511, 0.3699, 0.4084], ["N", "4b", 0.2133, 0.8794, 0.3066]], "relaxed_in": "r²SCAN", "starting_structure": "a calculated one from the Alexandria database"}, "ground_state": {"method": "r²SCAN", "program": "dft", "energy_above_hull_meV_per_atom": 61, "magnetic_order": "none"}, "notes_on_the_results": {"notes": ["The bands have a gap of 3.22 eV, against a gap of 3.23 eV without spin–orbit coupling.", "The sums count the calculated bands' states within 1.2 eV of the band edges, with BoltzTraP2's limit on the Fermi function's argument (fd._FD_XMAX) set to 60. For the second set, our script finds the mean squared velocity at each energy in bins of 0.005 meV, on up to eight randomly shifted k-meshes.", "BoltzTraP2 interpolated the bands from 900 k-points that symmetry leaves distinct, and misses further points near the edges by about 1 meV. The crystal's lattice planes lie up to 12.2 Å apart, so each k-point near a band edge was put on a line of 16 across the zone, at right angles to those planes. As a check, the sums were repeated with lines of half as many, and with a Fourier series that is smoother from one line to the next, each time with other random shifts. That changes the given tables of Seebeck coefficients and conductivities by 2% or less, with a coefficient's size taken as at least 86 μV/K and at most 500.", "The highest power factor is sought among the dopings of 10¹⁷ to 10²¹ per cm³ that give the coefficient the carriers' own sign, and leave the Fermi level within 0.5 eV of the gap. At 900 K it is still rising at one of those limits."]}, "run_times": {"this_property": ["r²SCAN+SOC single point with band energies, 3 runs (24 atoms, 32 k-points): from 26 s (bands at 38 k-points) to 98 s (bands at 177 k-points) on 16 vCPUs (AMD EPYC), summing to 2.5 min.", "r²SCAN+SOC single point with band energies, 3 runs (24 atoms, 32 k-points, bands at 229 k-points): 3.3 to 6.7 min each on 16 vCPUs (Intel Xeon), summing to 14 min.", "BoltzTraP2, band interpolation and Boltzmann transport, 3 runs (24 atoms, 16 bands): from 17 s (486 irreducible k-points) to 29 s (900 irreducible k-points) on 4 vCPUs (AMD EPYC), summing to 73 s.", "Together these used 4.6 vCPU-hours."]}}